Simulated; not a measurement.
{"formula": "Li3Tm3ZrSe8", "space_group": "R-3m", "property": "effective masses", "method": {"name": "r²SCAN without spin–orbit coupling or phonons, as the bare bands' conductivity masses, averaged over each edge's carriers at 300 K", "program": "Our DFT code and BoltzTraP2 26.3.1", "known_error": "We have no test with 4f electrons in the core, and in our tests against HSE06 with spin–orbit coupling, r²SCAN's mean masses were 8% off for the electrons of 12 semiconductors and 13% off for the holes of nine, which were mostly too light."}, "notes": ["A carrier's mass is the harmonic mean over directions.", "The distance to the next band is the least at one k-point, among the states within 0.1 eV of the edge.", "Real 4f levels, which are left out, can lie within the gap, and then take the place of a band edge.", "Coordinates of k are in the reciprocal axes of the conventional cell.", "The remaining notes are on the crystal's structure and ground state.", "Tm is calculated as trivalent, with its 4f electrons held in the core, so their moment and levels are left out. Its PAW file is pslibrary's, regenerated with an added f projector that was set by agreement with VASP.", "Tm's empty 4f level may really lie below the conduction band, and narrow the gap.", "The gap in r²SCAN is typically 20 to 30% too narrow, by our tests."], "values": {"electron_mass_mₑ": 0.73, "electron_masses_by_direction_mₑ": {"in the ab plane": 0.61, "along c": 1.1}, "electron_density_of_states_mass_mₑ": 0.88, "effective_density_of_conduction_states_at_300_K_per_cm3": 2.1e+19, "conduction_bottom_at": "Γ", "distance_to_the_next_conduction_band_eV": 0.02, "hole_mass_mₑ": 0.82, "hole_masses_by_direction_mₑ": {"in the ab plane": 1.4, "along c": 0.46}, "hole_density_of_states_mass_mₑ": 2.7, "effective_density_of_valence_states_at_300_K_per_cm3": 1.1e+20, "valence_top_at": "near k = (0.1, 0.1, 0)", "distance_to_the_next_valence_band_eV": 0.0}, "structure": {"cell": {"a": 7.949, "c": 19.408}, "sites": [["Li", "9d", 0.5, 0, 0.5], ["Tm", "9e", 0.5, 0, 0], ["Zr", "3a", 0, 0, 0], ["Se", "6c", 0, 0, 0.2502], ["Se", "18h", 0.1612, 0.8388, 0.0807]], "relaxed_in": "r²SCAN", "starting_structure": "a calculated one from the Alexandria database"}, "ground_state": {"method": "r²SCAN", "program": "our DFT code", "energy_above_hull_meV_per_atom": 4, "magnetic_order_without_4f_moments": "none"}, "run_times": {"this_property": ["Our DFT code, r²SCAN single point with band energies (15 atoms, 3×3×3 k-mesh, bands at 28 k-points): 29 s on 4 vCPUs (Intel Xeon).", "Our DFT code, r²SCAN single point with band energies, 5 runs (15 atoms, 3×3×3 k-mesh): from 8 s (bands at 195 k-points) to 43 s (bands at 320 k-points) on 16 vCPUs, summing to 2.2 min.", "BoltzTraP2, band interpolation and Boltzmann transport (15 atoms, 6 bands, 589 irreducible k-points): 18 s on 4 vCPUs (AMD EPYC).", "Together these used 38 vCPU-minutes."]}}